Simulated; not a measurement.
{"formula": "Sc6Au2CO", "space_group": "Fm-3m", "property": "magnetic moments under pressure", "method": {"name": "r²SCAN, from cells of slightly less and more volume with the shape and atoms relaxed, at 0 K", "program": "dft", "known_error": "In our tests of r²SCAN on three strongly magnetic metals, the net moment's fall with pressure was within 12% of the measured one in two of them, but three times too small in YFe₂, and in 29 crystals whose d ln m/d ln V was 1 or more, another meta-GGA found no magnetic order in half, and typically differed by a factor of two in the rest."}, "notes": ["The values leave out spin–orbit coupling."], "caution": "Some of these results are doubtful; see the notes after them.", "structure": {"cell": {"a": 8.828}, "sites": [["Sc", "24e", 0.2481, 0, 0], ["Au", "8c", 0.25, 0.25, 0.25], ["C", "4a", 0, 0, 0], ["O", "4b", 0.5, 0.5, 0.5]], "relaxed_in": "r²SCAN", "starting_structure": "a calculated one from the Alexandria database"}, "values": {"log_moment_slope_with_log_volume": 2.96, "hydrostatic_bulk_modulus_GPa": 116}, "ground_state": {"method": "r²SCAN", "program": "dft", "energy_above_hull_meV_per_atom": 40, "magnetic_order": "ferromagnetic", "kind_of_order_is_decided_in_this_method": false}, "notes_on_the_results": {"notes": ["With 2% less and more volume (steps of 0.02 in ln V), and the shape and atoms relaxed, in the same magnetic order, the pressure changes by +2.42 and −2.24 GPa, which is a bulk modulus of 116 GPa.", "The integral of the spin density's size, which is 0.18 μB per atom, changes by −5.92% when squeezed and by +5.91% when stretched, so d ln m/d ln V is 2.96. The net moment changes by −0.097 and +0.096 μB per formula unit.", "Its elastic constants didn't settle whether the structure is mechanically stable, and these results are for it with its symmetry kept.", "The remaining notes are on the crystal's structure and ground state.", "The magnetic order is undecided, since a rougher run with opposed spins, which are slight within the atomic spheres, ended near or below parallel spins and wasn't followed up. DFT often gives a metal weak moments that the real one lacks, so this one's may not be real."]}, "run_times": {"this_property": ["r²SCAN relaxation in a fixed cell, 3 runs (10 atoms, 8×8×8 k-mesh, spin-polarised): from 12 s (1 step) to 26 s (3 steps) on 16 vCPUs, summing to 57 s."]}}